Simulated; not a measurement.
{"formula": "KEuCr2O8", "space_group": "C2/m", "property": "refractive index and optical absorption", "method": {"name": "r²SCAN by independent particles, moved to HSE06's gap, without excitons, local fields, phonons or spin–orbit coupling", "program": "dft", "known_error": "We have no test on magnets, and in our tests on 54 other crystals with direct gaps over 1.2 eV, it missed the refractive index measured below the gap by 3% on average."}, "notes": ["Spin–orbit coupling, which is left out, splits a partly filled f shell, and may change the gap and this spectrum markedly.", "The onsets share the error of HSE06's gap. We have no test on trivalent europium, whose empty 4f level may set the gap, and in our tests on three chalcogenides of divalent europium, whose gaps start from 4f levels, HSE06 was 1 to 1.5 eV narrower than the measured gap.", "Coordinates of k are in the reciprocal axes of the conventional cell.", "The remaining notes are on the crystal's structure and ground state.", "r²SCAN puts Eu's filled 4f levels too high, which narrows the gap of a compound of divalent Eu or closes it, and its volume can be 5% too small. It also binds trivalent Eu too weakly, by about 0.6 eV for each Eu atom beyond its usual error, in our test against measurement.", "Beside the open 4f shell of trivalent Ce, Eu or Yb, the gap in r²SCAN usually opens at the 4f levels, and was 4 to 8 times too narrow in our tests on five oxides.", "r²SCAN can choose the wrong magnetic order, or give one to a crystal that really has none."], "caution": "Some of these results are doubtful; see the notes after them.", "values": {"refractive_index_at_long_wavelengths": 1.84, "electronic_permittivity": 3.37, "refractive_index_at_589_nm": 1.89, "refractive_index_at_589_nm_by_polarisation": {"at 16° from a": 1.87, "along b": 1.89, "at 14° from c": 1.9}, "birefringence_at_long_wavelengths": 0.03, "birefringence_at_589_nm": 0.022, "abbe_number": 21, "onset_of_direct_absorption_at_1_per_μm_eV": 3.35, "onset_above_band_gap_eV": 0.03, "onset_of_direct_absorption_at_10_per_μm_eV": 4.02, "direct_absorption_at_589_nm_per_μm": 0, "efficiency_of_an_ideal_solar_cell_0.5_μm_thick_by_direct_absorption_percent": 1.8}, "structure": {"cell": {"a": 8.933, "b": 5.834, "c": 8.062, "beta": 92.2}, "sites": [["K", "2a", 0, 0, 0], ["Eu", "2c", 0, 0, 0.5], ["Cr", "4i", 0.3776, 0, 0.7267], ["O", "4i", 0.2509, 0, 0.5732], ["O", "4i", 0.3012, 0, 0.9023], ["O", "8j", 0.0181, 0.2659, 0.2893]], "relaxed_in": "r²SCAN", "starting_structure": "a guess, made by putting other elements into another crystal's structure, and relaxing or resizing it with learned potentials"}, "ground_state": {"method": "r²SCAN", "program": "dft", "energy_above_hull_meV_per_atom": 1, "magnetic_order": "ferromagnetic", "kind_of_order_is_decided_in_this_method": false}, "notes_on_the_results": {"notes": ["Every transition is moved up by 2.57 eV, which makes the least direct gap 3.34 eV, as in HSE06. That is also its band gap, to within 0.02 eV.", "The transition across r²SCAN's least direct gap, at the zone-boundary point k = (0, 0, 0.5), is forbidden or nearly so: its Kane energy 2|p|²/m is under 0.01 eV. The first transition at that point whose mean Kane energy is 1 eV or more lies 2.57 eV higher.", "The polarisations' onsets lie close together: their spread, from where one reaches 1 per μm to where all do, is 0.04 eV.", "Up to 10 eV, the mean ε₂, smoothed by 0.1 eV, has 6 peaks, of which the lowest in energy and the most prominent are 0.46 at 3.5 eV, 5.1 at 6.3 eV, 4.2 at 7.8 eV and 5.2 at 9.8 eV.", "The shift exceeds the gap that it corrects, so the strength of the absorption near the edge is uncertain. Where that absorption is strong, the index is uncertain too, even at long wavelengths. In a magnet one shift for all transitions is crude, and those within an ion's own shell, which colour many such crystals, are missing. r²SCAN misplaces the f levels of Eu, so the transitions from or to them are unreliable.", "The remaining notes are on the crystal's structure and ground state.", "The crystal's relaxation began in space group P-3 with 12 atoms in the primitive cell, and didn't keep that symmetry.", "Its Eu has a moment of about 6 μB, which marks it as trivalent, or nearly so. The real trivalent ion has no moment in its ground state, since its orbital moment, which is left out here, cancels its spin. r²SCAN also puts its one empty majority-spin 4f level at or just above the Fermi level, which closes any real gap or makes it far too narrow.", "The magnetic order is undecided, since an order that lay near or below parallel spins in rougher runs has no final run on this structure."]}, "run_times": {"this_property": ["HSE06 single point with band energies (12 atoms, 48 k-points, bands at 4 k-points, spin-polarised): 38 s on 16 vCPUs (AMD EPYC).", "r²SCAN single point with independent-particle optics (12 atoms, 196 k-points, 119 bands, k·p interpolation between the k-points, spin-polarised): 39 s on 16 vCPUs (AMD EPYC).", "r²SCAN single point with independent-particle optics (12 atoms, 196 k-points, 1 k-point for the optics, 39 empty bands, spin-polarised): 60 s on 16 vCPUs (AMD EPYC).", "Together these used 37 vCPU-minutes."]}}